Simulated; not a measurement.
{"formula": "BaGaAlSe4", "space_group": "P4/nbm", "property": "surface energy and band edges", "of": {"face": "(1 0 0)", "termination": "2 Se, with BaGaAl at 1.30 Å beneath it as cut"}, "method": {"name": "r²SCAN+rVV10 on a slab, with HSE06 for the band edges that are marked so", "program": "dft", "known_error": "In our tests on ten faces, ionisation energies were on average 0.4 eV off in HSE06 and 0.8 in r²SCAN, and up to 1.1 and 1.7 too low (MgO), and seven faces' affinities 0.3 and 0.4 eV off on average, and up to 0.9 and 1.2; the surface energy is untested."}, "notes": ["The cut breaks 8.0 Ba–Se (3.38 Å) bonds per nm², for the two new faces together.", "The slab is bare and stoichiometric. A learned potential (PET-OMat) chose its cut and starting positions, from which r²SCAN+rVV10 relaxed it, with its middle held. A reconstruction may have been missed.", "The remaining notes are on the crystal's structure and ground state.", "The gap in r²SCAN+rVV10 is typically 20 to 30% too narrow, by our tests."], "structure": {"origin_choice": 2, "cell": {"a": 8.032, "c": 6.203}, "sites": [["Ba", "2a", 0.25, 0.25, 0], ["Ga", "2d", 0.75, 0.25, 0.5], ["Al", "2c", 0.75, 0.25, 0], ["Se", "8m", 0.0876, 0.9124, 0.2482]], "relaxed_in": "r²SCAN+rVV10", "starting_structure": "a calculated one, made by putting other elements into a structure from the Materials Project or the Crystallography Open Database and relaxing it with the learned potential PET-OMat", "slab": {"atoms": 42, "thickness_A": 24.1, "surface_cell": {"a": 6.2, "b": 8.03, "gamma": 90.0}}}, "values": {"surface_energy_J_per_m2": 0.37, "ionisation_energy_eV": 6.22, "electron_affinity_eV": 3.86, "ionisation_energy_hse06_eV": 6.53, "electron_affinity_hse06_eV": 3.65, "gap_at_face_eV": 2.36, "tensile_surface_stress_averaged_over_directions_N_per_m": 0.5, "outer_atoms_move_out_from_slab_middle_A": {"Se": 0.02}}, "ground_state": {"method": "r²SCAN+rVV10", "program": "dft", "energy_above_hull_meV_per_atom": 6, "magnetic_order": "none"}, "run_times": {"this_property": ["The learned potential PET-OMat, first guess at the structure, which DFT may not use (14 atoms): 14 s on 4 vCPUs (AMD EPYC).", "The learned potential PET-OMat, screening and relaxations of candidate slabs, 3 runs (at most 128 atoms): from 69 s (1 face) to 6.8 min (12 faces) on 16 vCPUs (AMD EPYC), summing to 10 min.", "r²SCAN+rVV10 relaxation in a fixed cell, 6 runs (cell with vacuum): from 11 s (28 atoms, 6 k-points, 4 steps) to 70 s (84 atoms, 4 k-points, 6 steps) on 16 vCPUs (AMD EPYC), summing to 4.1 min.", "r²SCAN+rVV10 single point, 8 runs (cell with vacuum): from 15 s (28 atoms, 12 k-points) to 67 s (70 atoms, 8 k-points) on 16 vCPUs (AMD EPYC), summing to 4.2 min.", "r²SCAN+rVV10 single point, 4 runs: from 12 s (14 atoms, 36 k-points) to 32 s (28 atoms, 20 k-points) on 4 vCPUs (AMD EPYC), summing to 90 s.", "r²SCAN+rVV10 single point with band energies, 3 runs (cell with vacuum): from 48 s (42 atoms, 12 k-points, bands at 20 k-points) to 3.2 min (70 atoms, 8 k-points, bands at 17 k-points) on 16 vCPUs (AMD EPYC), summing to 6.2 min.", "r²SCAN+rVV10 single point with band energies, 2 runs (14 atoms, bands at 1 k-point): 11 s (16 k-points) and 12 s (36 k-points) on 4 vCPUs (AMD EPYC).", "HSE06 single point, 4 runs: from 13 s (14 atoms, 36 k-points) to 2.4 min (56 atoms, 2 k-points, cell with vacuum) on 16 vCPUs (AMD EPYC), summing to 4.8 min.", "Together these used 7.9 vCPU-hours.", "These runs were for 3 cuts of its faces together."]}}